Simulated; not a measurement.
{"defect": "a vacancy of O", "place": "1.1 Å into the amorphous HfO₂ from interface 2, the lower (001) face of Ge under HfO₂", "stack": "HfO₂ on Ge(001)", "series": ["the O vacancy in a stack of HfO₂ on Ge(001), by its depth at interface 2, the lower (001) face of Ge under HfO₂"], "model": "The clean cell has 215 atoms and is 11.4 × 11.4 Å in the plane. It repeats 15 Å of Ge and 13 Å of amorphous HfO₂, with no vacuum. The cell is a periodic stack of 15 Å of Ge(001), at its own r²SCAN lattice in the plane, and 13 Å of amorphous HfO₂, of about 10.0 g/cm³. The channel's two faces have 24 Ge–O and 4 Ge–H bonds, and 2 Ge–Ge between their own atoms. The film has just enough oxygen to close every shell. The learned potentials NEP89 and PET-MAD melted the film and cooled it over about 160 ps, with restraints that kept the faces' chosen bonds, the layers and a small dipole, and kept it from crystallising. It was chosen from several such quenches for a clean gap and a weak field in the channel, in r²SCAN. r²SCAN made and undid 12 defects in it, to let it settle, and relaxed its atoms and its period. A real interface has many local structures, and this is only one model.", "method": "Plane-wave PAW DFT in our DFT code, with waves that fade out about a cutoff of 510 eV and end at 561, the one k-point (¼, ¼, ¼) and 0.01 eV of Gaussian smearing. The meta-GGA r²SCAN and the screened hybrid HSE06 each relaxed all the atoms, at a fixed lattice. The learned potential PET-MAD, which knows no charge, relaxed 40 starts near this site and proposed 12 forms. Rough neutral single points, and then the relaxed states' orbitals, suggested which charges could be stable with the Fermi level between about -1.6 and 2.5 eV on HSE06's scale below. No charge past ±4 was tried, nor past ±2 in a cell that differs from the clean one only by an O atom or an added H. r²SCAN relaxed the likeliest forms, and some that were built by rule, with the charge +2, 0, −1 or −2. In each charge that it held, it also relaxed any new form among the lowest two that another learned potential found from those forms and 32 or more distortions. That search had two rounds, whose starts and forms are counted together, repeats included. The second had more and other distortions, and handed up to twice as many forms to r²SCAN. In the end each charge's Gaussian was moved across the layers from the defect's centre, by its fitted dipole over that charge and by 4 Å at most. The dipole was fitted again there, and that correction is the one used unless it gave a lower energy. The forms were then ranked again. HSE06 relaxed the lowest of them and further starts, with the charge +1, 0, −1 or −2. Each charge's lowest state was then solved again, in every functional, with a free spin and a search for lower electronic states. A charge counts only if it stays at the defect. Its periodic images are removed by this study's own solution of Komsa and Pasquarello's model, with a Gaussian charge and a fitted dipole between layers of calculated permittivity, lined up at the far atoms. As a check, HSE06 relaxed each state again in a cell of twice the area, without that search. A layer's band edges are calculated apart, in the same functional on a k-mesh, and lined up by the potential at its inner atoms. They are the bulk material's, and lack a thin layer's confinement, though a monolayer's are those of the lone sheet. A crystal's have r²SCAN's shift from spin–orbit coupling, which nothing else has, and a glass's lie in the tails of its bands. No energy has vibrations or temperature.", "known_errors": "Against 10 measured levels of dangling bonds at Si and SiC under SiO₂, HSE06 was 0.58 eV off on average (28% of the gap). That failed our check, as it did no better between like cases than predicting no change. On Si its +1/0 levels were on average 0.31 eV too low (28%), and its 0/−1 levels 0.13 eV too high (12%). On SiC those of a C adatom over a second-layer C, which may not be the measured centre, were 2.01 eV too high (62%). Against 46 measured levels of main-group defects in bulk crystals, placed in the middle of such stacks' channels, HSE06 gave a value for 43, and was 0.13 eV off on average (7% of the gap). That missed our marks, but beat predicting no change between like cases. Against 24 measured levels of transition metals placed likewise, HSE06 was 0.18 eV off on average (13% of the gap). That passed our check. Against 9 measured levels in insulators, which are less surely assigned, HSE06 gave a value for 7, and was 0.54 eV off on average (8% of the insulator's calculated gap), mostly too low. That missed our marks, but beat predicting no change between like cases. Against 36 measured valence offsets at insulators, HSE06 was 0.73 eV off on average (36% of their size), mostly too low. That missed our marks, but beat predicting no change between like cases. HSE06's isotropic hyperfine couplings were a median of 22% from 9 measured ones. That missed our marks, but beat predicting no change between like cases. This stack's HSE06 barrier for holes from Ge into amorphous HfO₂, as a mean over its interfaces, is 0.86 eV (32%) under the median of 6 laboratories' measurements, which span 0.6 eV. This stack's HSE06 barrier for electrons from Ge into amorphous HfO₂, as a mean over its interfaces, is 1.05 eV (53%) over the median of 3 laboratories' measurements. A 4×4 k-mesh moved r²SCAN's formation energies of seven defects by up to 0.03 eV (about 1%) in a stack on Si that is 12 Å wide, and a Si vacancy's by 0.18 eV (about 5%) in one of 11 Å. The search for forms had one round unless the method says two, and it can miss a lower one, above all in a glass. After one round, a harder search put some charge over 0.1 eV lower in r²SCAN in 18 of 70 random defects, by 0.55 eV on average (19% of those formation energies) and up to 1.3. After two, a third round did so in 8 of 50 others, by 0.47 eV on average (23% of those formation energies) and up to 1.0. A state with fewer than two unpaired electrons had our DFT code's light search for lower electronic states, and its standard one lowered none of 180 such states. In 139 defects, VASP's r²SCAN levels on the same structures differed by 0.02 eV on average (0.8% of the first layer's HSE06 gap).", "notes": ["In r²SCAN charge 0 lies 0.19 eV lower, by its relaxation alone, once the defect has moved to a site nearby, which isn't counted here.", "In HSE06's charge 0 the stack has rebonded well beyond the defect, and an atom over 5 Å away has moved by over 1 Å. Its energy and levels include that rearrangement.", "A cell of twice the area moves HSE06's energy of charge −2 by -0.17 eV, so the values aren't converged to better than that.", "In HSE06's charge 0 the atoms that have moved or rebonded reach nearly or right across the cell, so that form may need its own periodic images. A cell of twice the area gave no check of it.", "No vacancy was annealed. An ionic glass can close up around an ionised one, so charge +2 may reach lower forms, which would raise its levels. In two bulk cells of amorphous IGZO, anneals gained 0.5 to 0.9 eV, though much of that may have been the glass's own ageing.", "The defect may have further levels in its own layer's wider gap, since a charge whose orbital lies in the bands of Ge can't be kept on it here.", "At a level outside the gap of Ge, one of the two charges would in time give its carrier to those bands. It stays at the defect here, since this thin cell's gap is wider or its own atoms hold it."], "conventions": "Edges, levels and orbitals count from each functional's own valence edge of Ge, where that layer comes nearest to the defect. A formation energy has the Fermi level there, and exchanges atoms with O₂ molecules. Atoms keep their numbers in the clean stack. The near atoms' places count from the defect's centre, with z across the layers. Each is at its periodic image nearest that, so a bond may cross the cell's edge. An IAO charge is an atom's charge in our DFT code's intrinsic atomic orbitals. A distortion includes any shift of whole layers against each other, which so small a cell can exaggerate.", "the_site_in_the_clean_stack_in_HSE06": {"atoms": [{"atom": "O103", "bonds_angstrom": ["Ge 1.743", "Hf 2.059"], "bond_angles_degrees": [113.0], "iao_charge": -0.8}], "distances_between_its_neighbours_angstrom": [3.18]}, "band_edges_eV": {"HSE06": {"Ge": {"valence": 0.0, "conduction": 0.67}, "amorphous HfO₂": {"conduction": 3.78}}, "HISS": {"Ge": {"valence": 0.0, "conduction": 0.93}, "amorphous HfO₂": {"valence": -2.09, "conduction": 4.27}}, "TASK": {"Ge": {"valence": 0.0, "conduction": 0.73}, "amorphous HfO₂": {"valence": -1.35, "conduction": 3.97}}, "r²SCAN": {"Ge": {"valence": 0.0, "conduction": 0.26}, "amorphous HfO₂": {"valence": -1.25, "conduction": 3.2}}, "G₀W₀ from HSE06, in the bulk crystal, on HSE06's scale, with no like correction to the defect's levels": {"known_error": "G₀W₀'s edges aren't shown to be better than the hybrids'.", "Ge": {"conduction": 0.27}}}, "charge_states": [{"charge": "0", "in_HSE06": {"net_spin_moment_mu_B": 0, "atoms": [{"atom": "Ge1", "bonds_angstrom": {"O102": 1.816, "Ge9": 2.523, "Ge14": 2.548, "Hf162": 3.084}, "bond_angles_degrees": [81.2, 88.9, 105.1, 105.3, 132.7, 135.5], "iao_charge": 0.24, "iao_charge_in_the_clean_stack": 0.89}, {"atom": "Hf162", "bonds_angstrom": {"O158": 1.962, "O173": 1.973, "O155": 2.05, "O213": 2.056, "O178": 2.377, "Ge1": 3.084}, "iao_charge": 1.47}, {"atom": "O102", "bonds_angstrom": {"Ge2": 1.771, "Ge1": 1.816}, "bond_angles_degrees": [143.5], "iao_charge": -0.81, "iao_charge_in_the_clean_stack": -0.81}, {"atom": "Hf119", "bonds_angstrom": {"O159": 2.049, "O195": 2.05, "O204": 2.053, "O148": 2.082, "O190": 2.222, "O151": 2.309, "O164": 2.428}, "iao_charge": 1.53, "iao_charge_in_the_clean_stack": 1.56}, {"atom": "O125", "bonds_angstrom": {"Hf153": 2.057, "Hf122": 2.086, "Hf166": 2.424, "Hf202": 2.481}, "bond_angles_degrees": [91.5, 91.9, 98.4, 104.5, 125.6, 149.1], "iao_charge": -0.77, "iao_charge_in_the_clean_stack": -0.79}, {"atom": "O192", "bonds_angstrom": {"Hf153": 1.934, "Hf123": 2.079, "Hf128": 2.386}, "bond_angles_degrees": [92.9, 124.8, 141.9], "iao_charge": -0.75, "iao_charge_in_the_clean_stack": -0.8}, {"atom": "Hf128", "bonds_angstrom": {"O195": 2.081, "O165": 2.142, "O118": 2.224, "O200": 2.234, "O196": 2.235, "O133": 2.271, "O201": 2.335, "O192": 2.386}, "iao_charge": 1.62}, {"atom": "O171", "bonds_angstrom": {"Hf163": 2.021, "Hf134": 2.073, "Hf135": 2.214}, "bond_angles_degrees": [107.7, 109.2, 143.1], "iao_charge": -0.76, "iao_charge_in_the_clean_stack": -0.77}], "distances_across_the_defect_angstrom": {"Ge1–Hf162": 3.08}, "new_bonds_angstrom": {"O116–Hf188": 2.23, "Hf119–O148": 2.08, "Hf119–O164": 2.43, "O125–Hf202": 2.48, "Hf128–O192": 2.39, "Hf131–O198": 2.14, "O158–Hf162": 1.96, "Hf162–O178": 2.38, "Hf166–O173": 2.67, "O170–Hf189": 2.77}, "broken_bonds_angstrom": {"O102–Hf162": 3.33, "Hf119–O125": 3.5, "Hf119–O192": 3.59, "Hf128–O171": 2.97, "O136–Hf205": 3.1, "Hf142–O176": 2.98, "Hf153–O158": 3.66, "Hf153–O198": 3.38, "Hf162–O206": 3.55}, "largest_move_of_a_host_atom_angstrom": {"within 5 Å": 1.11, "beyond": 1.21}, "included_correction_for_periodic_images_eV": -0.14, "near_atoms_angstrom": {"Ge1": [0.36, -0.45, 1.28], "Hf162": [0.28, -0.48, -1.8], "O158": [-1.11, 0.86, -1.45], "O102": [-1.75, 0.98], "O155": [1.75, 0.91, -2.1], "O213": [0.25, -2.54, -1.68], "Hf199": [-3.0, -0.06, -0.99], "O178": [-1.89, -1.39, -2.17], "O110": [-2.78, 1.68], "O209": [-0.14, 3.25, -0.36], "O108": [-2.67, -1.88, 0.29], "Ge9": [1.43, 1.11, 2.95], "Ge14": [-1.12, -1.36, 3.15], "Hf112": [-1.84, 2.88, -1.3], "O106": [2.97, 2.29, 0.0], "Hf185": [-3.22, -1.08], "Hf149": [3.19, -1.22], "O173": [0.17, -0.52, -3.77], "Ge2": [2.68, -2.9], "Hf153": [-1.23, -4.33], "Hf135": [3.56, -2.56, -3.22], "O204": [-0.7, -2.96, -4.56], "O192": [-3.53, -2.38, -4.35], "Hf123": [-4.73, -2.78, -2.7], "Hf166": [1.12, -1.55, -6.05], "O125": [-1.2, -0.86, -6.2], "Hf202": [-2.03, 1.48, -6.16], "O133": [5.28, -2.27, -4.3], "O164": [0.7, -5.44, -4.74], "O171": [4.02, -4.46, -4.26], "Hf119": [-1.06, -4.36, -6.02], "O159": [-1.88, 5.58, -4.78], "O201": [-4.58, -4.67, -3.84], "O190": [0.93, -3.68, -6.74], "Hf134": [2.73, -4.68, -5.87], "O195": [-3.02, -3.89, -6.4], "Hf122": [-1.42, -0.96, -8.27], "Hf128": [-4.99, -3.54, -5.84], "O118": [-5.24, -1.44, -6.54], "Hf163": [5.21, 5.26, -4.2], "O151": [-1.22, -3.0, -7.88], "O200": [4.33, -3.77, -6.74], "O148": [-1.07, -5.36, -7.85], "O165": [-5.17, 5.69, -6.03], "O196": [-4.88, -3.48, -8.07]}}, "higher_forms_without_the_electronic_search": {"r²SCAN": [{"eV_higher": 0.22, "net_spin_moment_mu_B": 0}, {"eV_higher": 0.75, "net_spin_moment_mu_B": 0, "new_bonds_angstrom": {"O104–Hf162": 2.09, "Hf131–O198": 2.26, "O161–Hf162": 2.08}, "broken_bonds_angstrom": {"O93–Hf137": 3.28, "Hf153–O198": 3.0, "O155–Hf162": 3.77, "Hf162–O173": 3.97}}, {"eV_higher": 0.96, "net_spin_moment_mu_B": 0, "new_bonds_angstrom": {"Ge1–O110": 2.02, "Ge1–O209": 1.94, "Hf112–O215": 2.55}, "broken_bonds_angstrom": {"Ge1–Ge14": 3.34, "Ge1–O102": 3.28}}]}}, {"charge": "−1", "formation_energy_eV": {"HSE06": 4.94, "HISS": 5.51, "r²SCAN": 4.79}, "in_HSE06": {"net_spin_moment_mu_B": 1, "atoms": [{"atom": "Ge1", "bonds_angstrom": {"Ge9": 2.464, "Ge14": 2.502}, "bond_angles_degrees": [88.4], "iao_charge": -0.12, "iao_charge_in_the_clean_stack": 0.89}, {"atom": "Hf162", "bonds_angstrom": {"O206": 1.967, "O102": 2.031, "O213": 2.066, "O173": 2.167, "O155": 2.169}, "iao_charge": 1.55}, {"atom": "O102", "bonds_angstrom": {"Ge2": 1.757, "Hf162": 2.031}, "bond_angles_degrees": [148.2], "iao_charge": -0.81, "iao_charge_in_the_clean_stack": -0.81}], "distances_across_the_defect_angstrom": {"Ge1–Hf162": 3.26}, "new_bonds_angstrom": {"Hf123–O178": 2.59}, "broken_bonds_angstrom": {"Ge1–O102": 2.85}, "largest_move_of_a_host_atom_angstrom": {"within 5 Å": 0.95, "beyond": 0.2}, "hirshfeld_spins": {"Ge1": 0.47}, "hyperfine_couplings_MHz": [{"atom": "O102", "isotope": "O-17", "isotropic": -64.1, "principal_values": [-80.0, -56.1, -56.1]}, {"atom": "Ge1", "isotope": "Ge-73", "isotropic": -5.7, "principal_values": [-57.6, 19.7, 20.9]}, {"atom": "Hf162", "isotope": "Hf-177", "isotropic": 52.5, "principal_values": [49.9, 50.4, 57.2]}, {"atom": "O110", "isotope": "O-17", "isotropic": -27.3, "principal_values": [-37.2, -22.5, -22.2]}], "localised_orbitals": [{"eV": 0.79, "spin": "up", "filling": 1.0, "share_on_the_near_atoms": 0.69, "largest_shares": {"Ge1": 0.43, "O102": 0.07}}], "included_correction_for_periodic_images_eV": 0.07, "near_atoms_angstrom": {"Ge1": [-0.14, 0.21, 1.33], "Hf162": [1.51, -0.85, -1.27], "O102": [1.96, -1.57, 0.58], "O158": [-1.58, 0.84, -2.08], "O213": [-2.55, -1.49], "O155": [2.11, 1.14, -1.89], "O110": [-2.64, 0.29], "O209": [-0.14, 3.17], "O173": [0.54, -3.16], "Hf199": [-3.11, -0.01, -1.05], "O108": [-2.78, -1.83, 0.32], "O178": [-2.16, -1.55, -2.08], "Ge9": [1.37, 1.14, 3.04], "Ge14": [-1.13, -1.25, 3.11], "Hf185": [-3.17, -1.04], "Hf112": [2.85, -1.55], "Hf149": [3.24, -1.18], "O106": [2.84, 2.56, 0.29], "O206": [3.38, -1.14, -1.81], "Ge2": [2.78, -2.78, 1.56]}}, "change of HSE06's formation energy in a cell of twice the area, eV": -0.07}, {"charge": "−2", "formation_energy_eV": {"HSE06": 6.48, "HISS": 7.41}, "in_HSE06": {"net_spin_moment_mu_B": 0, "atoms": [{"atom": "Ge1", "bonds_angstrom": {"Ge9": 2.464, "Ge14": 2.51, "Hf162": 3.311}, "bond_angles_degrees": [82.6, 105.9, 115.4], "iao_charge": -0.31, "iao_charge_in_the_clean_stack": 0.89}, {"atom": "Hf162", "bonds_angstrom": {"O102": 1.997, "O206": 2.004, "O213": 2.063, "O155": 2.207, "O173": 2.218, "Ge1": 3.311}, "iao_charge": 1.53}, {"atom": "O102", "bonds_angstrom": {"Ge2": 1.744, "Hf162": 1.997}, "bond_angles_degrees": [155.4], "iao_charge": -0.8, "iao_charge_in_the_clean_stack": -0.81}], "distances_across_the_defect_angstrom": {"Ge1–Hf162": 3.31}, "new_bonds_angstrom": {"Hf123–O178": 2.54}, "broken_bonds_angstrom": {"Ge1–O102": 3.22}, "largest_move_of_a_host_atom_angstrom": {"within 5 Å": 1.25, "beyond": 0.26}, "localised_orbitals": [{"eV": 1.17, "spin": "both", "filling": 1.0, "share_on_the_near_atoms": 0.62, "largest_shares": {"Ge1": 0.37, "Hf162": 0.06}}], "included_correction_for_periodic_images_eV": 0.24, "near_atoms_angstrom": {"Ge1": [-0.29, 0.47, 1.29], "Hf162": [1.46, -0.85, -1.19], "O102": [2.0, 0.55], "O158": [0.82, -2.12], "O213": [0.31, -2.53, -1.49], "O155": [2.1, 1.15, -1.88], "O209": [-0.19, 3.15, -0.49], "O110": [-2.73, 1.68, 0.2], "O173": [-0.44, -3.15], "Hf199": [-3.16, -0.03, -1.06], "O108": [-2.8, -1.83, 0.31], "Ge14": [-1.06, -1.15, 3.05], "O178": [-2.22, -1.57, -2.1], "Ge9": [1.35, 1.08, 3.02], "Hf185": [-1.57, -3.17, -1.03], "Hf112": [-1.82, 2.84, -1.57], "O106": [2.77, 2.57, 0.34], "Hf149": [1.64, 3.22, -1.17], "O206": [3.36, -1.12, -1.79], "Ge2": [2.8, -2.83, 1.58]}}, "change of HSE06's formation energy in a cell of twice the area, eV": -0.17}], "to_add_to_HSE06's_formation_energies_eV": {"with O from amorphous HfO₂ that is in equilibrium with the element Hf": -5.2}, "charges_tried_and_not_held": {"HSE06": {"+1": "a hole lay in the stack's own filled states, wholly or in part"}, "r²SCAN": {"+2": "a hole lay in the stack's own filled states, wholly or in part", "−2": "an electron lay in the stack's own empty states, wholly or in part"}}, "agreement_of_the_functionals": {"formation_energies_of_one_sign": "3 of 3"}, "run_times": ["r²SCAN relaxation in our DFT code (215 atoms): 202 s on 16 vCPUs (AMD EPYC).", "search of the defect's forms with the learned potential PET-MAD, 2 runs (214 atoms): 282 to 285 s each on 16 vCPUs (AMD EPYC).", "r²SCAN single point with a search for lower states in our DFT code (215 atoms): 225 s on 32 vCPUs (AMD EPYC).", "r²SCAN rough single points on the proposed forms in our DFT code, 2 runs (214 atoms): 151 to 248 s each on 16 vCPUs (AMD EPYC 9755).", "r²SCAN relaxation in our DFT code, 18 runs (214 to 215 atoms): 13 to 30 s each on one H100.", "relaxations with a learned potential, and not DFT, 4 runs (214 atoms): 6 to 16 s each on one shared H100.", "r²SCAN single point with a search for lower states in our DFT code, 3 runs (214 atoms): 18 to 19 s each on one H100.", "HSE06 relaxation in our DFT code (215 atoms): 27 s on one H200.", "HSE06 single point with a search for lower states in our DFT code (215 atoms): 64 s on one H200.", "HSE06 relaxation in our DFT code, 8 runs (214 to 430 atoms): 23 to 175 s each on one H100.", "HSE06 single point with a search for lower states in our DFT code, 5 runs (214 atoms): 59 to 71 s each on one H100.", "HISS single point with a search for lower states in our DFT code, 3 runs (214 atoms): 75 to 92 s each on one H100.", "HISS single point with a search for lower states in our DFT code (215 atoms): 97 s on one H200.", "TASK single point with a search for lower states in our DFT code, 3 runs (214 atoms): 19 to 34 s each on one H100.", "TASK single point with a search for lower states in our DFT code (215 atoms): 187 s on 32 vCPUs (AMD EPYC)."]}